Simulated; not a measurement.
{"material": "amorphous Sb₁₇Se₇₃S₁₀", "family": "selector and phase-change alloys", "design": {"base": "Se", "second": "Sb", "second_percent": 17, "third": "S", "third_percent": 10, "fourth": null, "fourth_percent": 0}, "nominal_atomic_percent": {"S": 10.0, "Sb": 17.0, "Se": 73.0}, "method": "One cell of this glass. A learned potential (a NEP) made a melt of about 100 atoms at 1400 K. The DFT code then cooled it on r²SCAN+rVV10's own forces, from 1200 to 300 K at 14 K/ps under 0.3 GPa, at Γ, with large-core PAW datasets, a cutoff of 300 eV, a smearing of 0.15 eV, steps of 7 fs and a loose convergence of the electrons. It then relaxed the atoms and the volume at 0 K, with its usual datasets. One cell's values scatter about the glass's. The load was chosen to bring six trial glasses near their measured densities when a learned potential cooled them. So fast a quench leaves more disorder than a real glass has, and the composition may really crystallise or unmix. The DFT code calculated the cells in r²SCAN+rVV10 at Γ, without spin. A cell counts as relaxed if no force is over 0.15 eV/Å. A learned potential proposes how the ions follow a strain or a field, and directions in which it slides are pinned. That can leave one cell's modulus a fifth too high. The moduli are Voigt's averages, an upper bound. Neighbours are counted within 0.4 Å of the sum of their covalent radii but not across four-membered rings, and their means are over the atoms. The mean bond length averages each kind of bond's median. The formation energy is from the elements' crystals, in the same build and at the same cutoff but on their own k-meshes, with no correction. The electrons' responses are plain r²SCAN's. ε∞ and the Born charges are by perturbation theory, on a shifted 2×2×2 mesh. The spectrum is the DFT code's, of independent electrons on a 2×2×2 mesh, with the empty bands raised by HSE06's shift. Tauc's line is fitted where α is 100,000 to 400,000 per cm. The index is at 1550 nm, from that spectrum alone. The index leaves out the defects' absorption, below the Tauc gap or under 0.25 eV in r²SCAN. From that cut up to the foot of the range of Tauc's fit, or to 0.2 eV above the cut if that is higher, ε₂ is capped by a curve of Tauc's form, (1 − cut/E)², which is scaled to meet the spectrum there, so that ε₂ falls to zero with no step. That shape is a choice. The cut, and the share of ε₂ that the cap keeps, are the whole glass's. A nearly gapless cell's index can be a fifth from the others'. In plain r²SCAN this cell's gap is 1.26 eV at Γ, but 1.20 eV on the spectrum's mesh, so a gap at Γ overstates its band gap.", "check_against_measurements": "None of these values has been checked against measurements.", "atoms_in_the_cell": {"S": 10, "Sb": 16, "Se": 71}, "density_g_per_cm3": 4.334, "youngs_modulus_gpa": null, "mean_coordination": 2.165, "mean_bond_length_angstrom": 2.448, "formation_energy_ev_per_atom": -0.019, "static_dielectric_constant": 9.554, "refractive_index": 2.669, "tauc_gap_ev": 1.592, "bulk_modulus_gpa": null, "shear_modulus_gpa": null, "electronic_dielectric_constant": 7.342, "hse06_gap_between_levels_at_gamma_ev": 1.779, "failures": [], "structure_relaxed_by_dft": {"cubic_cell_side_angstrom": 14.45, "positions_angstrom": {"S": [[8.561, 0.444, 11.579], [11.698, 0.5, 6.836], [4.915, 1.28, 11.356], [4.357, 3.813, 7.792], [9.16, 7.702, 8.208], [11.339, 2.818, 2.246], [10.07, 12.741, 9.088], [6.518, 6.43, 12.739], [3.293, 1.591, 10.133], [2.657, 4.331, 6.774]], "Sb": [[13.638, 11.542, 13.751], [7.782, 13.457, 9.654], [5.218, 10.838, 1.779], [3.065, 0.932, 3.576], [11.854, 6.941, 9.967], [0.94, 6.368, 9.319], [9.284, 4.595, 10.728], [9.818, 13.349, 6.698], [8.447, 4.798, 0.849], [1.024, 10.128, 6.922], [10.947, 1.689, 8.876], [9.34, 8.532, 5.877], [11.596, 3.317, 5.383], [13.594, 2.06, 1.645], [10.124, 1.187, 0.753], [3.951, 7.289, 0.493]], "Se": [[11.252, 10.25, 6.369], [0.031, 9.346, 11.348], [5.875, 3.244, 11.567], [4.822, 9.565, 14.014], [7.415, 3.062, 9.777], [13.531, 9.415, 3.652], [1.124, 1.944, 5.037], [11.012, 7.533, 1.598], [2.809, 4.802, 12.031], [4.252, 7.937, 6.573], [3.128, 12.894, 4.361], [6.735, 6.437, 3.977], [12.33, 5.975, 0.422], [9.255, 13.87, 2.437], [6.068, 3.791, 0.44], [11.375, 11.222, 0.638], [6.139, 12.886, 13.304], [5.599, 3.329, 2.702], [7.299, 10.177, 6.089], [2.261, 8.404, 2.142], [8.029, 11.308, 4.143], [0.754, 10.878, 4.423], [13.882, 12.695, 9.514], [13.689, 5.596, 11.159], [0.965, 4.015, 8.172], [4.972, 7.151, 8.663], [4.175, 9.01, 3.352], [1.634, 12.213, 10.215], [9.752, 13.385, 12.608], [13.228, 1.921, 10.098], [3.471, 10.937, 7.327], [6.364, 0.512, 0.098], [11.545, 10.597, 4.033], [4.406, 8.713, 10.314], [0.047, 6.259, 1.237], [1.218, 3.37, 13.063], [7.383, 5.823, 6.144], [12.416, 0.087, 0.349], [11.56, 5.854, 4.667], [7.749, 6.705, 10.948], [4.147, 1.619, 8.053], [5.207, 1.143, 5.092], [7.666, 3.481, 6.207], [2.522, 1.973, 14.412], [6.914, 0.008, 2.288], [13.393, 7.361, 7.927], [2.363, 6.952, 12.864], [7.822, 10.065, 10.897], [7.731, 7.145, 0.0], [0.292, 4.777, 3.075], [8.146, 11.925, 13.819], [2.546, 12.685, 0.17], [4.933, 13.335, 5.861], [1.915, 7.684, 6.41], [9.7, 3.907, 13.169], [0.523, 12.406, 1.351], [10.526, 9.157, 14.391], [4.717, 5.299, 3.64], [5.74, 10.602, 9.917], [7.768, 0.375, 7.428], [2.296, 14.396, 13.1], [11.13, 4.057, 7.815], [13.884, 5.882, 4.991], [9.13, 2.87, 4.526], [2.964, 13.0, 8.435], [9.37, 9.742, 9.166], [12.212, 9.428, 10.821], [0.035, 9.115, 13.708], [13.123, 14.242, 11.088], [7.623, 9.924, 2.298], [14.192, 0.55, 3.718]]}}, "notes_on_the_results": {"why_null": "Values of youngs_modulus_gpa, bulk_modulus_gpa and shear_modulus_gpa that aren't known to be sound are left out."}, "run_times": ["melt and quench on a learned NEP in LAMMPS, and an anneal on PET-MAD-S 1.6, of which only 4 hot melts are used here, 6 runs (97 to 103 atoms): 959 to 1,343 s each on 4 vCPUs (AMD EPYC).", "r²SCAN+rVV10 dynamics in the DFT code, for one of a quench's four stages, 16 runs (97 to 103 atoms): 233 to 419 s each on one H100.", "r²SCAN+rVV10 relaxation, 4 runs (97 to 103 atoms): 310 to 835 s each on 8 vCPUs (Intel Xeon).", "r²SCAN optical spectrum and HSE06 levels in the DFT code, 4 runs (97 to 103 atoms): 173 to 319 s each on 16 vCPUs (AMD EPYC, Intel Xeon).", "r²SCAN+rVV10 elastic constants in the DFT code, with the ions' moves proposed by the learned potential PET-MAD-S 1.6, 4 runs (97 to 103 atoms): 172 to 453 s each on 16 vCPUs (AMD EPYC, Intel Xeon).", "r²SCAN response to a field in the DFT code, 4 runs (97 to 103 atoms): 22 s each on one H100.", "r²SCAN+rVV10 force constants in the DFT code, along moves proposed by the learned potential PET-MAD-S 1.6, 4 runs (97 to 103 atoms): 117 to 267 s each on 16 vCPUs (AMD EPYC, Intel Xeon)."]}